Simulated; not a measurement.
{"formula": "BiSb3Te3S3", "space_group": "Cm", "property": "refractive index and optical absorption", "method": {"name": "r²SCAN+rVV10 by independent particles, moved to HSE06's gap, without excitons, local fields, phonons or spin–orbit coupling", "program": "dft", "known_error": "In our test on PbTe, whose gap spin–orbit coupling nearly closes, this method falsely made it a solar cell of 28% efficiency."}, "notes": ["The onsets share the error of HSE06's gap. In our tests on 56 compounds of Tl, Pb or Bi, HSE06 without spin–orbit coupling missed the measured gap by 0.5 eV on average, and was usually too wide.", "The remaining notes are on the crystal's structure and ground state.", "The ground state's two gaps alone don't show whether spin–orbit coupling has inverted the bands.", "Without spin–orbit coupling, the gap in r²SCAN+rVV10 of a compound of Pb, Bi or Po can be far wider than the real one, as it is in PbTe and Bi₂Te₃.", "With spin–orbit coupling a gap in r²SCAN+rVV10 is usually too narrow, unless the bands are inverted, so it needn't be nearer the real one than the gap without."], "caution": "Some of these results are doubtful; see the notes after them.", "structure": {"cell": {"a": 20.288, "b": 4.116, "c": 7.189, "beta": 97.54}, "sites": [["Bi", "2a", 0, 0, 0], ["Sb", "2a", 0.1739, 0, 0.3884], ["Sb", "2a", 0.4909, 0, 0.5049], ["Sb", "2a", 0.6637, 0, 0.9106], ["Te", "2a", 0.4063, 0, 0.7968], ["Te", "2a", 0.757, 0, 0.5866], ["Te", "2a", 0.9064, 0, 0.3058], ["S", "2a", 0.0842, 0, 0.715], ["S", "2a", 0.2341, 0, 0.0977], ["S", "2a", 0.5848, 0, 0.1845]], "relaxed_in": "r²SCAN+rVV10", "starting_structure": "a calculated one, made by putting other elements into a structure from the Materials Project or the Crystallography Open Database and relaxing it with the learned potential PET-OMat"}, "values": {"refractive_index_at_long_wavelengths": 4.38, "electronic_permittivity": 19.2, "refractive_index_at_589_nm": 5.72, "refractive_index_at_589_nm_by_polarisation": {"at 10° from a": 5.15, "along b": 5.93, "nearly perpendicular to the ab plane": 6.05}, "birefringence_at_long_wavelengths": 0.433, "birefringence_at_589_nm": 0.899, "abbe_number": null, "onset_of_direct_absorption_at_1_per_μm_eV": 1.08, "onset_above_band_gap_eV": 0.53, "onset_of_direct_absorption_at_10_per_μm_eV": 1.5, "direct_absorption_at_589_nm_per_μm": 51, "efficiency_of_an_ideal_solar_cell_0.5_μm_thick_by_direct_absorption_percent": 12.6}, "ground_state": {"method": "r²SCAN+rVV10", "program": "dft", "energy_above_hull_meV_per_atom": 31, "magnetic_order": "none"}, "notes_on_the_results": {"notes": ["Spin–orbit coupling takes much of HSE06's gap, so this spectrum, which lacks it, may be far from the real one.", "Every transition is moved up by 0.22 eV, which makes the least direct gap 0.55 eV, as in HSE06. That is also its band gap.", "The transition across r²SCAN+rVV10's least direct gap, at Γ, is weak: its Kane energy 2|p|²/m is 0.25 eV, as a mean over polarisations. The first transition at that point whose mean Kane energy is 1 eV or more lies 0.78 eV higher.", "Direct absorption that is under 1 per μm, but can still matter in a thick piece, begins at the least direct gap of 0.55 eV.", "Some polarisation reaches 1 per μm at 1.01 eV, and at 1.20 eV all of them do, a spread of 0.18 eV. The first polarisation lies at 38° from c and the last at 19° from a, 79° apart.", "Up to 8 eV, the mean ε₂, smoothed, has a peak of 33 at 2.9 eV.", "Light of 589 nm lies above the direct gap, so the index there is the real part of a complex one, which we haven't tested and which can change fast with the wavelength. The mean index doesn't rise from 656 nm to 486, where it is 5.90 and 4.95, so it has no Abbe number.", "Sunlight (AM1.5G) offers 64.9 mA/cm² above the band gap of 0.55 eV, of which a film 500 nm thick on a mirror, with no reflection at its front, absorbs 49.0. With only the radiative loss of a perfect absorber with that gap, a film's efficiency would be 12.6%.", "Local fields would lower the index and the absorption most for light polarised perpendicular to its layers. In our tests on four layered semiconductors, that index less the one within the layers was 0.2 to 0.6 too high, so a large birefringence may be half the real one, and a small one many times too small or of the wrong sign. If p, d or f levels of Bi, Sb and Te form a band edge, spin–orbit coupling mixes them, which can brighten a weak or forbidden transition, though not one that parity forbids, and can shrink the spread between polarisations.", "Spin–orbit coupling, which is left out, narrows the least direct gap by 0.29 eV, and may move the onsets by as much. A solar cell's efficiency could be far from this one.", "Spin–orbit coupling may invert these bands, which would make this spectrum's edge false.", "The remaining notes are on the crystal's structure and ground state.", "The crystal's relaxation moved far from the starting structure."]}, "run_times": {"this_property": ["HSE06 single point with band energies (10 atoms, 64 k-points, bands at 4 k-points): 41 s on 16 vCPUs (AMD EPYC).", "r²SCAN+rVV10 single point with independent-particle optics, 2 runs (10 atoms, 135 k-points): 23 s (1 k-point for the optics, 14 empty bands) and 4.5 min (53 empty bands) on 16 vCPUs (AMD EPYC).", "Together these used 88 vCPU-minutes."]}}